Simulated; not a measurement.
{"formula": "CsRbAuSb", "space_group": "P2_1/m", "property": "Mössbauer parameters", "of": {"nucleus": "121Sb"}, "method": {"name": "r²SCAN+rVV10", "program": "dft", "known_error": "In our tests its isomer shifts missed 16 measured ones by 0.5 mm/s on average, and its quadrupole couplings missed 83 measured ones of various elements, three of them Sb's, by 10% in the median."}, "notes": ["The parameters are for atoms at rest. Velocities are for the γ ray of 37.13 keV. The coupling is eQVzz, for the ground level's tabulated quadrupole moment Q of −543 mb (Stone, IAEA, INDC(NDS)-0833, 2021).", "The isomer shift is against InSb, from the density at the nucleus by a straight line that is fitted to the measured shifts of 16 sites. In our tests that line put InSb itself at +0.47 mm/s, and not at zero. How well it ranks similar crystals hasn't been tested.", "Spin–orbit coupling is left out, which can move the gradients at and beside Au and Sb. In our tests it moved some heavy elements' by next to nothing, and Bi's in Bi₂Se₃ by over half.", "The remaining notes are on the crystal's structure and ground state.", "Without spin–orbit coupling, a narrow gap in r²SCAN+rVV10 of a compound of Sb, Te, Hg or Tl can be too wide as well as too narrow."], "values": {"sites": {"Sb": {"isomer_shift_mm_per_s": 0.96, "quadrupole_coupling_mm_per_s": 6.05, "Vzz_1e21_V_per_m2": -13.8, "asymmetry": 0.23, "Vzz_axis": "at 85° to its shortest bond (to Au)"}}}, "structure": {"cell": {"a": 6.425, "b": 6.957, "c": 7.38, "beta": 110.24}, "sites": [["Cs", "2e", 0.4629, 0.25, 0.8553], ["Rb", "2e", 0.8152, 0.25, 0.5404], ["Au", "2a", 0, 0, 0], ["Sb", "2e", 0.2109, 0.25, 0.2726]], "relaxed_in": "r²SCAN+rVV10", "starting_structure": "a calculated one from the Open Quantum Materials Database"}, "ground_state": {"method": "r²SCAN+rVV10", "program": "dft", "energy_above_hull_meV_per_atom": 0, "magnetic_order": "none"}, "notes_on_the_results": {"notes": ["By Löwdin's projections, Sb's valence shell holds 1.69 s and 4.17 p electrons, of which the p orbital along the axis of Vzz holds 1.53 electrons, and the two across it 1.32 each on average. These counts move charge from anions to cations, so they compare only between sites with like neighbours, and to about 0.03 electron. In our tests such counts followed large changes of a gradient, but not always those of about 10%. In a few test crystals an s electron was worth about −19 mm/s of shift, and a p electron +1."]}, "run_times": {"this_property": ["r²SCAN+rVV10 single point with electric field gradients (8 atoms, 120 k-points): 31 s on 4 vCPUs (Intel Xeon).", "r²SCAN+rVV10 single point (8 atoms, 120 k-points): 36 s on 4 vCPUs (Intel Xeon).", "Together these used 4.5 vCPU-minutes."]}}